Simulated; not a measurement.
{"formula": "Ti4CN3", "space_group": "Pm-3m", "property": "vacancy", "of": {"defect": "Ti vacancy", "site": ["Ti", "1a", 0, 0, 0], "charge": 0}, "method": {"name": "r²SCAN supercell, relaxed in a fixed cell", "program": "dft", "known_error": "In 25 pure metals the vacancy's energy was 0.3 eV from the measured one on average and up to 1.1 eV off; no alloy or metallic compound was checked, and of magnetic compounds only two oxides, whose O vacancies were 0.3 and 0.9 eV too high."}, "notes": ["It is in a supercell of 72 atoms that repeats every 9.5 Å.", "In the compound the chemical potential of Ti is at most its element's, and wherever it is lower, the vacancy costs less by as much.", "An element's sites are numbered in the order in which the structure lists them."], "structure": {"cell": {"a": 4.254}, "sites": [["Ti", "1a", 0, 0, 0], ["Ti", "3c", 0, 0.5, 0.5], ["C", "1b", 0.5, 0.5, 0.5], ["N", "3d", 0.5, 0, 0]], "relaxed_in": "r²SCAN", "starting_structure": "an ordered model of a disordered alloy, made by putting other elements into a structure from the Materials Project or the Crystallography Open Database and relaxing it with the learned potential PET-OMat"}, "values": {"formation_energy_with_its_atom_put_in_its_element_eV": 3.35, "the_same_with_no_atom_moved_eV": 4.4, "element_as": "ω-Ti (space group P6/mmm, lower in r²SCAN than its usual form)", "change_of_net_moment_muB": 0.0}, "ground_state": {"method": "r²SCAN", "program": "dft", "energy_above_hull_meV_per_atom": 5, "magnetic_order": "none"}, "notes_on_the_results": {"notes": ["Of the sites that DFT relaxed, the cheapest is Ti1.", "Relaxing moves the nearest atoms: 6 N by 0.09 Å outwards on average.", "A learned potential (PET-OMat) gave DFT its first guesses, and found no other low minimum by pushing the atoms around this vacancy. Also relaxed: Ti2, 1.18 eV higher (its largest move is Ti's 0.12 Å)."]}, "run_times": {"this_property": ["The learned potential PET-OMat, relaxations of a supercell with a vacancy (71 atoms, 2 defect positions): 25 s on 16 vCPUs (Intel Xeon).", "r²SCAN relaxation in a fixed cell, 3 runs (3×3×3 k-mesh): from 23 s (71 atoms, 6 steps) to 35 s (71 atoms, 5 steps) on 16 vCPUs (AMD EPYC), summing to 81 s.", "r²SCAN single point, 8 runs: from 13 s (71 atoms, 3×3×3 k-mesh) to 67 s (71 atoms, 6×6×6 k-mesh) on 16 vCPUs (AMD EPYC), summing to 4.7 min.", "r²SCAN single point (8 atoms, 243 k-points): 12 s on 4 vCPUs (AMD EPYC).", "Together these used 1.7 vCPU-hours.", "Its runs, timed or not, include those on the perfect crystal, but not any shared ones behind its element's energy."]}}